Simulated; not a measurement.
{"formula": "PbMoO4", "space_group": "I4_1/a", "property": "permittivity and refractive index", "units": {}, "notes": ["The starting structure is a measured one from the Crystallography Open Database, with 12 atoms in the primitive cell.", "The ground states with a U are in PBE+U (U = 4.38 eV on Mo).", "A method without structure_from relaxed the crystal itself. Its time sums all of its runs on this crystal, with any search of magnetic orders. A method with structure_from starts from that ground state, whose runs its time leaves out, and so does one with relaxed_again_from, which then relaxes the crystal by its own method. Runs on elements and free atoms, which many crystals share, are mostly left out too. Machines differ, so like runs' times can differ severalfold. K-points are counted before symmetry."], "notes_on_several_methods": [{"methods": ["B3LYP", "HSE06", "HSE06+D3", "HSEsol", "PBE0", "r²SCAN0", "r²SCANh"], "note": "The force constants come from a coarser k-mesh than usual, and are corrected by the change that r²SCAN shows between the two."}], "caution": "Some of these results are doubtful; see the notes after them.", "calculated": {"the local density approximation": [{"method": "LDA", "program": "our DFT code", "structure_from": "LDA", "calculation": "the dielectric response", "qualified_as": {"refractive index": "of the electrons alone, at long wavelengths", "birefringence": "of the electrons alone, at long wavelengths; in size"}, "values": {"static permittivity": 22.4, "electronic permittivity": 5.77, "refractive index": 2.4, "birefringence": 0.12}, "details": {"static permittivity": "a mean over directions, with 22.7 along a and 21.9 along c of the calculated I4_1/a cell", "electronic permittivity": "a mean over directions, with 5.96 along a and 5.39 along c of the calculated I4_1/a cell", "refractive index": "a mean over directions, with 2.44 along a and 2.32 along c of the calculated I4_1/a cell"}, "vCPU_hours": 0.48, "longest_run": "Our DFT code, LDA DFPT Γ-point phonons, permittivity and Born charges with their ground state (12 atoms, 5×5×5 k-mesh, 6×6×6 k-mesh for the field's response in a reduced basis): 1.8 min on 16 vCPUs (Intel Xeon)"}], "GGAs": [{"method": "BLYP", "program": "our DFT code", "structure_from": "BLYP", "calculation": "the dielectric response", "qualified_as": {"refractive index": "of the electrons alone, at long wavelengths", "birefringence": "of the electrons alone, at long wavelengths; in size"}, "values": {"static permittivity": 51.0, "electronic permittivity": 4.85, "refractive index": 2.2, "birefringence": 0.0874}, "details": {"static permittivity": "a mean over directions, with 43.7 along a and 65.5 along c of the calculated I4_1/a cell", "electronic permittivity": "a mean over directions, with 4.98 along a and 4.59 along c of the calculated I4_1/a cell", "refractive index": "a mean over directions, with 2.23 along a and 2.14 along c of the calculated I4_1/a cell"}, "vCPU_hours": 0.73, "longest_run": "Our DFT code, BLYP DFPT Γ-point phonons with their ground state (12 atoms, 200 k-points): 85 s on 16 vCPUs (Intel Xeon)"}, {"method": "PBE", "program": "our DFT code", "structure_from": "PBE", "calculation": "the dielectric response", "qualified_as": {"refractive index": "of the electrons alone, at long wavelengths", "birefringence": "of the electrons alone, at long wavelengths; in size"}, "values": {"static permittivity": 37.7, "electronic permittivity": 5.07, "refractive index": 2.25, "birefringence": 0.0917}, "details": {"static permittivity": "a mean over directions, with 35.5 along a and 42 along c of the calculated I4_1/a cell", "electronic permittivity": "a mean over directions, with 5.21 along a and 4.8 along c of the calculated I4_1/a cell", "refractive index": "a mean over directions, with 2.28 along a and 2.19 along c of the calculated I4_1/a cell"}, "vCPU_hours": 0.4, "longest_run": "Our DFT code, PBE DFPT Γ-point phonons, permittivity and Born charges with their ground state (12 atoms, 75 k-points, 144-point k-mesh for the field's response in a reduced basis): 90 s on 16 vCPUs (Intel Xeon)"}, {"method": "PBEsol", "program": "our DFT code", "structure_from": "PBEsol", "calculation": "the dielectric response", "qualified_as": {"refractive index": "of the electrons alone, at long wavelengths", "birefringence": "of the electrons alone, at long wavelengths; in size"}, "values": {"static permittivity": 26.7, "electronic permittivity": 5.47, "refractive index": 2.34, "birefringence": 0.105}, "details": {"static permittivity": "a mean over directions, with 26.6 along a and 27 along c of the calculated I4_1/a cell", "electronic permittivity": "a mean over directions, with 5.63 along a and 5.14 along c of the calculated I4_1/a cell", "refractive index": "a mean over directions, with 2.37 along a and 2.27 along c of the calculated I4_1/a cell"}, "vCPU_hours": 0.76, "longest_run": "Our DFT code, PBEsol DFPT Γ-point phonons, permittivity and Born charges with their ground state (12 atoms, 75 k-points, 144-point k-mesh for the field's response in a reduced basis): 2.8 min on 16 vCPUs (Intel Xeon)"}, {"method": "revPBE", "program": "our DFT code", "structure_from": "revPBE", "calculation": "the dielectric response", "qualified_as": {"refractive index": "of the electrons alone, at long wavelengths", "birefringence": "of the electrons alone, at long wavelengths; in size"}, "caution": "Some of these results are doubtful; see the notes after them.", "values": {"electronic permittivity": 4.85, "refractive index": 2.2, "birefringence": 0.0882}, "details": {"electronic permittivity": "a mean over directions, with 4.98 along a and 4.6 along c of the calculated I4_1/a cell", "refractive index": "a mean over directions, with 2.23 along a and 2.14 along c of the calculated I4_1/a cell"}, "vCPU_hours": 0.6, "longest_run": "Our DFT code, revPBE DFPT Γ-point phonons, permittivity and Born charges with their ground state (12 atoms, 4×4×4 k-mesh, 4×4×4 k-mesh for the field's response in a reduced basis): 74 s on 16 vCPUs (Intel Xeon)", "notes_on_the_results": {"notes": ["The static permittivity is too unsure to count as a result. It rests on a polar vibration so soft, at 28 cm⁻¹, that a small error in the forces would change it by more than a fifth."]}}, {"method": "RPBE", "program": "our DFT code", "structure_from": "RPBE", "calculation": "the dielectric response", "qualified_as": {"refractive index": "of the electrons alone, at long wavelengths", "birefringence": "of the electrons alone, at long wavelengths; in size"}, "caution": "Some of these results are doubtful; see the notes after them.", "values": {"electronic permittivity": 4.78, "refractive index": 2.19, "birefringence": 0.0884}, "details": {"electronic permittivity": "a mean over directions, with 4.91 along a and 4.53 along c of the calculated I4_1/a cell", "refractive index": "a mean over directions, with 2.22 along a and 2.13 along c of the calculated I4_1/a cell"}, "vCPU_hours": 0.59, "longest_run": "Our DFT code, RPBE DFPT Γ-point phonons with their ground state (12 atoms, 200 k-points): 68 s on 16 vCPUs (AMD EPYC)", "notes_on_the_results": {"notes": ["The static permittivity is too unsure to count as a result. A polar vibration, at 14 cm⁻¹, is too near zero to tell whether the crystal would distort, since for such a vibration a real frequency under 21 cm⁻¹ can't be told from an imaginary one."]}}], "GGAs with dispersion forces": [{"method": "PBE+D3", "program": "our DFT code", "structure_from": "PBE+D3", "calculation": "the dielectric response", "qualified_as": {"refractive index": "of the electrons alone, at long wavelengths", "birefringence": "of the electrons alone, at long wavelengths; in size"}, "caution": "Some of these results are doubtful; see the notes after them.", "values": {"static permittivity": 26.8, "electronic permittivity": 5.22, "refractive index": 2.29, "birefringence": 0.0973}, "details": {"static permittivity": "a mean over directions, with 26.3 along a and 27.8 along c of the calculated I4_1/a cell", "electronic permittivity": "a mean over directions, with 5.37 along a and 4.93 along c of the calculated I4_1/a cell", "refractive index": "a mean over directions, with 2.32 along a and 2.22 along c of the calculated I4_1/a cell"}, "vCPU_hours": 0.8, "longest_run": "Our DFT code, PBE+D3 DFPT Γ-point phonons, permittivity and Born charges with their ground state (12 atoms, 75 k-points, 144-point k-mesh for the field's response in a reduced basis): 3.0 min on 16 vCPUs (Intel Xeon)"}, {"method": "revPBE+D3", "program": "our DFT code", "structure_from": "revPBE+D3", "calculation": "the dielectric response", "qualified_as": {"refractive index": "of the electrons alone, at long wavelengths", "birefringence": "of the electrons alone, at long wavelengths; in size"}, "caution": "Some of these results are doubtful; see the notes after them.", "values": {"static permittivity": 27.5, "electronic permittivity": 5.12, "refractive index": 2.26, "birefringence": 0.0934}, "details": {"static permittivity": "a mean over directions, with 26.8 along a and 29 along c of the calculated I4_1/a cell", "electronic permittivity": "a mean over directions, with 5.26 along a and 4.84 along c of the calculated I4_1/a cell", "refractive index": "a mean over directions, with 2.29 along a and 2.2 along c of the calculated I4_1/a cell"}, "vCPU_hours": 0.8, "longest_run": "Our DFT code, revPBE+D3 DFPT Γ-point phonons, permittivity and Born charges with their ground state (12 atoms, 75 k-points, 144-point k-mesh for the field's response in a reduced basis): 3.0 min on 16 vCPUs (Intel Xeon)"}], "meta-GGAs": [{"method": "r²SCAN", "program": "our DFT code", "structure_from": "r²SCAN", "calculation": "the dielectric response", "qualified_as": {"refractive index": "of the electrons alone, at long wavelengths", "birefringence": "of the electrons alone, at long wavelengths; in size"}, "values": {"static permittivity": 28.4, "electronic permittivity": 4.91, "refractive index": 2.22, "birefringence": 0.0887}, "details": {"static permittivity": "a mean over directions, with 28 along a and 29.3 along c of the calculated I4_1/a cell", "electronic permittivity": "a mean over directions, with 5.04 along a and 4.65 along c of the calculated I4_1/a cell", "refractive index": "a mean over directions, with 2.25 along a and 2.16 along c of the calculated I4_1/a cell"}, "vCPU_hours": 0.82, "longest_run": "Our DFT code, r²SCAN DFPT Γ-point phonons, permittivity and Born charges with their ground state (12 atoms, 75 k-points, 144-point k-mesh for the field's response in a reduced basis): 3.1 min on 16 vCPUs (Intel Xeon)"}, {"method": "r²SCAN", "program": "VASP 6.6.1", "structure_from": "r²SCAN", "calculation": "the dielectric response", "qualified_as": {"refractive index": "of the electrons alone, at long wavelengths", "birefringence": "of the electrons alone, at long wavelengths; in size"}, "notes": ["VASP calculated the response to a field from finite fields, and the vibrations at Γ from displacements in r²SCAN, for the crystal as our DFT code relaxed it."], "values": {"static permittivity": 27.0, "electronic permittivity": 4.9, "refractive index": 2.21, "birefringence": 0.0872}, "details": {"static permittivity": "a mean over directions, with 26.6 along a and 27.7 along c of the calculated I4_1/a cell", "electronic permittivity": "a mean over directions, with 5.03 along a and 4.64 along c of the calculated I4_1/a cell", "refractive index": "a mean over directions, with 2.24 along a and 2.15 along c of the calculated I4_1/a cell"}}, {"method": "r²SCAN", "program": "our DFT code", "structure_from": "r²SCAN+rVV10", "calculation": "the dielectric response", "qualified_as": {"refractive index": "of the electrons alone, at long wavelengths", "birefringence": "of the electrons alone, at long wavelengths; in size"}, "values": {"electronic permittivity": 5.03, "refractive index": 2.24, "birefringence": 0.0939}, "details": {"electronic permittivity": "a mean over directions, with 5.17 along a and 4.75 along c of the calculated I4_1/a cell", "refractive index": "a mean over directions, with 2.27 along a and 2.18 along c of the calculated I4_1/a cell"}, "vCPU_hours": 1.5, "longest_run": "Our DFT code, r²SCAN DFPT permittivity and Born charges with their ground state (12 atoms, 75 k-points, 144-point k-mesh for the field's response in a reduced basis): 3.3 min on 16 vCPUs (Intel Xeon)", "time_is_shared_with": ["r²SCAN+rVV10"]}, {"method": "r²SCAN", "program": "our DFT code", "structure_from": "r²SCAN+D4", "calculation": "the dielectric response", "qualified_as": {"refractive index": "of the electrons alone, at long wavelengths", "birefringence": "of the electrons alone, at long wavelengths; in size"}, "values": {"electronic permittivity": 4.89, "refractive index": 2.21, "birefringence": 0.0846}, "details": {"electronic permittivity": "a mean over directions, with 5.01 along a and 4.64 along c of the calculated I4_1/a cell", "refractive index": "a mean over directions, with 2.24 along a and 2.15 along c of the calculated I4_1/a cell"}, "vCPU_hours": 0.87, "longest_run": "Our DFT code, r²SCAN+D4 finite-difference Γ-point phonons with their ground state (12 atoms, 75 k-points): 1.7 min on 16 vCPUs (Intel Xeon)", "time_is_shared_with": ["r²SCAN+D4"]}, {"method": "r²SCAN+D3", "program": "our DFT code", "structure_from": "r²SCAN+D3", "calculation": "the dielectric response", "qualified_as": {"refractive index": "of the electrons alone, at long wavelengths", "birefringence": "of the electrons alone, at long wavelengths; in size"}, "caution": "Some of these results are doubtful; see the notes after them.", "values": {"static permittivity": 25.2, "electronic permittivity": 4.99, "refractive index": 2.23, "birefringence": 0.0925}, "details": {"static permittivity": "a mean over directions, with 25 along a and 25.5 along c of the calculated I4_1/a cell", "electronic permittivity": "a mean over directions, with 5.13 along a and 4.72 along c of the calculated I4_1/a cell", "refractive index": "a mean over directions, with 2.26 along a and 2.17 along c of the calculated I4_1/a cell"}, "vCPU_hours": 1.8, "longest_run": "Our DFT code, r²SCAN+D3 DFPT Γ-point phonons, permittivity and Born charges with their ground state (12 atoms, 75 k-points, 144-point k-mesh for the field's response in a reduced basis): 6.6 min on 16 vCPUs (Intel Xeon)"}, {"method": "r²SCAN+D4", "program": "our DFT code", "structure_from": "r²SCAN+D4", "calculation": "the dielectric response", "values": {"static permittivity": 29.5}, "details": {"static permittivity": "a mean over directions, with 29 along a and 30.6 along c of the calculated I4_1/a cell"}, "vCPU_hours": 0.87, "longest_run": "Our DFT code, r²SCAN+D4 finite-difference Γ-point phonons with their ground state (12 atoms, 75 k-points): 1.7 min on 16 vCPUs (Intel Xeon)", "time_is_shared_with": ["r²SCAN"]}, {"method": "r²SCAN+rVV10", "program": "our DFT code", "structure_from": "r²SCAN+rVV10", "calculation": "the dielectric response", "values": {"static permittivity": 24.1}, "details": {"static permittivity": "a mean over directions, with 24 along a and 24.1 along c of the calculated I4_1/a cell"}, "vCPU_hours": 1.5, "longest_run": "Our DFT code, r²SCAN DFPT permittivity and Born charges with their ground state (12 atoms, 75 k-points, 144-point k-mesh for the field's response in a reduced basis): 3.3 min on 16 vCPUs (Intel Xeon)", "time_is_shared_with": ["r²SCAN"]}], "functionals with a Hubbard U": [{"method": "PBE+U", "program": "our DFT code", "structure_from": "PBE+U", "calculation": "the dielectric response", "qualified_as": {"refractive index": "of the electrons alone, at long wavelengths", "birefringence": "of the electrons alone, at long wavelengths; in size"}, "values": {"static permittivity": 37.8, "electronic permittivity": 5.07, "refractive index": 2.25, "birefringence": 0.0909}, "details": {"static permittivity": "a mean over directions, with 35.6 along a and 42.1 along c of the calculated I4_1/a cell", "electronic permittivity": "a mean over directions, with 5.21 along a and 4.8 along c of the calculated I4_1/a cell", "refractive index": "a mean over directions, with 2.28 along a and 2.19 along c of the calculated I4_1/a cell"}, "vCPU_hours": 0.98, "longest_run": "Our DFT code, PBE+U DFPT Γ-point phonons, permittivity and Born charges with their ground state (12 atoms, 75 k-points, 144-point k-mesh for the field's response in a reduced basis): 3.7 min on 16 vCPUs (Intel Xeon)"}], "hybrid functionals": [{"method": "B3LYP", "program": "our DFT code", "structure_from": "B3LYP", "calculation": "the dielectric response", "qualified_as": {"refractive index": "of the electrons alone, at long wavelengths", "birefringence": "of the electrons alone, at long wavelengths; in size"}, "caution": "Some of these results are doubtful; see the notes after them.", "values": {"static permittivity": 49.4, "electronic permittivity": 4.39, "refractive index": 2.1, "birefringence": 0.0697}, "details": {"static permittivity": "a mean over directions, with 43.5 along a and 61.3 along c of the calculated I4_1/a cell", "electronic permittivity": "a mean over directions, with 4.49 along a and 4.2 along c of the calculated I4_1/a cell", "refractive index": "a mean over directions, with 2.12 along a and 2.05 along c of the calculated I4_1/a cell"}, "vCPU_hours": 7.7, "longest_run": "Our DFT code, B3LYP DFPT Γ-point phonons with their ground state (12 atoms, 3×3×3 k-mesh): 15 min on 16 vCPUs (Intel Xeon)"}, {"method": "HSE06", "program": "our DFT code", "structure_from": "HSE06", "calculation": "the dielectric response", "qualified_as": {"refractive index": "of the electrons alone, at long wavelengths", "birefringence": "of the electrons alone, at long wavelengths; in size"}, "caution": "Some of these results are doubtful; see the notes after them.", "values": {"static permittivity": 42.5, "electronic permittivity": 4.49, "refractive index": 2.12, "birefringence": 0.0717}, "details": {"static permittivity": "a mean over directions, with 39.6 along a and 48.3 along c of the calculated I4_1/a cell", "electronic permittivity": "a mean over directions, with 4.59 along a and 4.29 along c of the calculated I4_1/a cell", "refractive index": "a mean over directions, with 2.14 along a and 2.07 along c of the calculated I4_1/a cell"}, "vCPU_hours": 3.2, "longest_run": "Our DFT code, HSE06 DFPT Γ-point phonons with their ground state (12 atoms, 3×3×3 k-mesh): 4.2 min on 16 vCPUs (Intel Xeon)"}, {"method": "HSE06+D3", "program": "our DFT code", "structure_from": "HSE06+D3", "calculation": "the dielectric response", "qualified_as": {"refractive index": "of the electrons alone, at long wavelengths", "birefringence": "of the electrons alone, at long wavelengths; in size"}, "caution": "Some of these results are doubtful; see the notes after them.", "values": {"static permittivity": 26.4, "electronic permittivity": 4.66, "refractive index": 2.16, "birefringence": 0.0788}, "details": {"static permittivity": "a mean over directions, with 25.8 along a and 27.4 along c of the calculated I4_1/a cell", "electronic permittivity": "a mean over directions, with 4.77 along a and 4.43 along c of the calculated I4_1/a cell", "refractive index": "a mean over directions, with 2.18 along a and 2.11 along c of the calculated I4_1/a cell"}, "vCPU_hours": 5.5, "longest_run": "Our DFT code, HSE06+D3 DFPT Γ-point phonons with their ground state (12 atoms, 32 k-points): 5.8 min on 16 vCPUs (Intel Xeon)"}, {"method": "HSEsol", "program": "our DFT code", "structure_from": "HSEsol", "calculation": "the dielectric response", "qualified_as": {"refractive index": "of the electrons alone, at long wavelengths", "birefringence": "of the electrons alone, at long wavelengths; in size"}, "caution": "Some of these results are doubtful; see the notes after them.", "values": {"static permittivity": 29.7, "electronic permittivity": 4.72, "refractive index": 2.17, "birefringence": 0.0797}, "details": {"static permittivity": "a mean over directions, with 29.2 along a and 30.9 along c of the calculated I4_1/a cell", "electronic permittivity": "a mean over directions, with 4.84 along a and 4.49 along c of the calculated I4_1/a cell", "refractive index": "a mean over directions, with 2.2 along a and 2.12 along c of the calculated I4_1/a cell"}, "vCPU_hours": 5.4, "longest_run": "Our DFT code, HSEsol DFPT Γ-point phonons with their ground state (12 atoms, 32 k-points): 8.4 min on 16 vCPUs (Intel Xeon)"}, {"method": "PBE0", "program": "our DFT code", "structure_from": "PBE0", "calculation": "the dielectric response", "qualified_as": {"refractive index": "of the electrons alone, at long wavelengths", "birefringence": "of the electrons alone, at long wavelengths; in size"}, "caution": "Some of these results are doubtful; see the notes after them.", "values": {"static permittivity": 40.1, "electronic permittivity": 4.48, "refractive index": 2.12, "birefringence": 0.0708}, "details": {"static permittivity": "a mean over directions, with 37.7 along a and 45 along c of the calculated I4_1/a cell", "electronic permittivity": "a mean over directions, with 4.58 along a and 4.28 along c of the calculated I4_1/a cell", "refractive index": "a mean over directions, with 2.14 along a and 2.07 along c of the calculated I4_1/a cell"}, "vCPU_hours": 4.7, "longest_run": "Our DFT code, PBE0 DFPT Γ-point phonons with their ground state (12 atoms, 3×3×3 k-mesh): 11 min on 16 vCPUs (Intel Xeon)"}, {"method": "r²SCAN with independent particles and HSE06's gap", "program": "our DFT code", "structure_from": "r²SCAN", "calculation": "an absorption spectrum", "qualified_as": {"electronic permittivity": "a mean over directions"}, "values": {"electronic permittivity": 5.13}, "vCPU_hours": 0.49, "longest_run": "Our DFT code, r²SCAN single point with independent-particle optics (12 atoms, 5×5×5 k-mesh, 49 empty bands): 98 s on 4 vCPUs (Intel Xeon)", "time_is_shared_with": ["r²SCAN with independent particles and HSE06's gap, at 589 nm", "r²SCAN with independent particles and HSE06's gap, at long wavelengths"]}, {"method": "r²SCAN with independent particles and HSE06's gap, at 589 nm", "program": "our DFT code", "structure_from": "r²SCAN", "calculation": "an absorption spectrum", "qualified_as": {"refractive index": "a mean over directions", "birefringence": "in size"}, "values": {"refractive index": 2.36, "birefringence": 0.107}, "vCPU_hours": 0.49, "longest_run": "Our DFT code, r²SCAN single point with independent-particle optics (12 atoms, 5×5×5 k-mesh, 49 empty bands): 98 s on 4 vCPUs (Intel Xeon)", "time_is_shared_with": ["r²SCAN with independent particles and HSE06's gap", "r²SCAN with independent particles and HSE06's gap, at long wavelengths"]}, {"method": "r²SCAN with independent particles and HSE06's gap, at long wavelengths", "program": "our DFT code", "structure_from": "r²SCAN", "calculation": "an absorption spectrum", "qualified_as": {"refractive index": "a mean over directions", "birefringence": "in size"}, "values": {"refractive index": 2.27, "birefringence": 0.0816}, "vCPU_hours": 0.49, "longest_run": "Our DFT code, r²SCAN single point with independent-particle optics (12 atoms, 5×5×5 k-mesh, 49 empty bands): 98 s on 4 vCPUs (Intel Xeon)", "time_is_shared_with": ["r²SCAN with independent particles and HSE06's gap", "r²SCAN with independent particles and HSE06's gap, at 589 nm"]}, {"method": "r²SCAN0", "program": "our DFT code", "structure_from": "r²SCAN0", "calculation": "the dielectric response", "qualified_as": {"refractive index": "of the electrons alone, at long wavelengths", "birefringence": "of the electrons alone, at long wavelengths; in size"}, "caution": "Some of these results are doubtful; see the notes after them.", "values": {"static permittivity": 32.4, "electronic permittivity": 4.43, "refractive index": 2.1, "birefringence": 0.0706}, "details": {"static permittivity": "a mean over directions, with 31.4 along a and 34.4 along c of the calculated I4_1/a cell", "electronic permittivity": "a mean over directions, with 4.52 along a and 4.23 along c of the calculated I4_1/a cell", "refractive index": "a mean over directions, with 2.13 along a and 2.06 along c of the calculated I4_1/a cell"}, "vCPU_hours": 3.2, "longest_run": "Our DFT code, r²SCAN0 DFPT Γ-point phonons with their ground state (12 atoms, 3×3×3 k-mesh): 4.5 min on 16 vCPUs (Intel Xeon)"}, {"method": "r²SCANh", "program": "our DFT code", "structure_from": "r²SCANh", "calculation": "the dielectric response", "qualified_as": {"refractive index": "of the electrons alone, at long wavelengths", "birefringence": "of the electrons alone, at long wavelengths; in size"}, "caution": "Some of these results are doubtful; see the notes after them.", "values": {"static permittivity": 29.8, "electronic permittivity": 4.67, "refractive index": 2.16, "birefringence": 0.0792}, "details": {"static permittivity": "a mean over directions, with 29.2 along a and 31.1 along c of the calculated I4_1/a cell", "electronic permittivity": "a mean over directions, with 4.78 along a and 4.44 along c of the calculated I4_1/a cell", "refractive index": "a mean over directions, with 2.19 along a and 2.11 along c of the calculated I4_1/a cell"}, "vCPU_hours": 5.7, "longest_run": "Our DFT code, r²SCANh DFPT Γ-point phonons with their ground state (12 atoms, 3×3×3 k-mesh): 13 min on 16 vCPUs (Intel Xeon)"}]}, "notes_on_the_results": {"notes_on_several_methods": [{"methods": ["PBE+D3", "revPBE+D3", "r²SCAN+D3", "HSE06+D3"], "note": "D3's coefficients change steeply with this crystal's size, which may have given it a false cell, energy, modulus or magnetic order."}, {"methods": ["B3LYP", "HSE06", "HSE06+D3", "HSEsol", "PBE0", "r²SCAN0", "r²SCANh"], "note": "The field's k-mesh was a little too coarse. So the response is corrected by two thirds of the change that r²SCAN shows from that mesh to a converged one, since HSE06's electronic permittivity changed by about that share in our tests."}]}}